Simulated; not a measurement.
{"formula": "Na2CoGeO4", "space_group": "Pmn2_1", "property": "orbital make-up of the electronic states", "method": {"name": "r²SCAN+U (U = 2.3 eV on Co), with Löwdin's projections of the states", "program": "our DFT code", "known_error": "In our tests on eleven compounds of Cr to Ni, VASP's U, which acts on other orbitals than our DFT code's, gave the d states 1 to 9 points more of the valence edge, in one made the lowest empty state another band's, and moved the d states' centre up by up to 0.4 eV and the anion's p down by up to 0.6 in the five where those were compared, while another choice of orbitals often changes a share by 10 to 60% of itself."}, "notes": ["Our DFT code projects the states on free atoms' orbitals, made orthogonal by Löwdin's method, and our own script averages over energy, so counts and shares are approximate.", "A shell's centre is the mean energy of the middle 80% of its filled states, over all its element's atoms, and its marks are the means around their 10% and 90% points. Its count includes its share of the bonds, so a formally empty shell has one too.", "What a shell has below the lowest energy that is counted, as in the 2s bands of N, O and F, is left out, so its count can be short.", "Energies are from the valence-band top, and states are counted down to −12 eV, or −17 for Ge 4s. A shell may have gaps between its marks, so its centre is a mean and needn't be a level. Weight in a distant band can pull a mark far out, and the centre too.", "The U lowers the filled states of the shell that it acts on and raises the empty ones, so these figures depend on its size.", "The shares of the highest filled and the lowest empty state are means over any states that are degenerate with them. Those within 0.3 eV can differ, since a flatter band nearby can outweigh that state.", "The remaining notes are on the crystal's structure and ground state.", "A real form can lie above another if it is made at high pressure or temperature. DFT can also misrank two forms, as r²SCAN puts rutile above anatase, and hcp Co above bcc.", "In our tests on oxides, the gap in r²SCAN with a U missed measured ones by 0.5 eV on average, and was about as often too wide as too narrow.", "r²SCAN+U can choose the wrong magnetic order, or give one to a crystal that really has none."], "caution": "Some of these results are doubtful; see the notes after them.", "values": {"filled_shells": {"Co 3d": {"electrons_per_atom": 7.2, "centre_eV": -2.62, "lower_mark_eV": -5.1, "upper_mark_eV": -0.4}, "Ge 4s": {"electrons_per_atom": 0.5, "centre_eV": -7.43, "lower_mark_eV": -7.5, "upper_mark_eV": -6.4}, "Ge 4p": {"electrons_per_atom": 1.0, "centre_eV": -4.54, "lower_mark_eV": -5.3, "upper_mark_eV": -2.7}, "O 2p": {"electrons_per_atom": 5.2, "centre_eV": -2.89, "lower_mark_eV": -5.6, "upper_mark_eV": -1.1}}, "shares_within_0.3_eV_of_the_valence_band_top_percent": {"Co 3d": 62, "O 2p": 36, "Ge 4p": 1, "the rest": 1}, "shares_within_0.3_eV_of_the_conduction_band_bottom_percent": {"O 2p": 6, "Ge 4s": 5, "Co 3d": 2, "Ge 4p": 1, "the rest": 86}, "shares_of_the_highest_filled_state_percent": {"Co 3d": 55, "O 2p": 44, "the rest": 1}, "shares_of_the_lowest_empty_state_percent": {"Ge 4s": 5, "O 2p": 3, "Co 3d": 1, "Ge 4p": 1, "the rest": 91}}, "structure": {"cell": {"a": 6.395, "b": 6.217, "c": 5.347}, "sites": [["Na", "4b", 0.2466, 0.1638, 0], ["Co", "2a", 0, 0.353, 0.491], ["Ge", "2a", 0, 0.655, 0.9861], ["O", "2a", 0, 0.3991, 0.1241], ["O", "2a", 0, 0.6313, 0.6589], ["O", "4b", 0.2285, 0.8018, 0.0692]], "relaxed_in": "r²SCAN+U (U = 2.3 eV on Co)", "starting_structure": "a calculated one from the Materials Project"}, "ground_state": {"method": "r²SCAN+U", "program": "our DFT code", "energy_above_hull_meV_per_atom": 28, "magnetic_order": "antiferromagnetic"}, "notes_on_the_results": {"notes": ["The rest of the states lies in shells that aren't named, such as most elements' outer s, or in no orbital, as between the atoms. At the conduction-band bottom it is so large that the named shells are a poor description. Most metals' empty p shells aren't projected on, so their neighbours' counts and shares take in part of that weight.", "The remaining notes are on the crystal's structure and ground state.", "The crystal lies 28 meV per atom above another structure of this formula, a measured one (COD 1530341) in space group Pc.", "The electrons with a U may settle in several states, and this is the lowest that a search found in this cell."]}, "run_times": {"this_property": ["Our DFT code, r²SCAN+U single point with density of states (32 atoms, 36 k-points, 441-point k-mesh for the density of states, spin-polarised): 2.8 min on 16 vCPUs (AMD EPYC)."]}}